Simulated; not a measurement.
{"formula": "Ca4PuSe5", "space_group": "I4/mmm", "property": "relaxed structure and formation energy", "method": {"name": "r²SCAN+rVV10", "program": "dft", "known_error": "On compounds of Pa to Cm in our tests, with or without rVV10, it missed over 50 measured formation enthalpies by 0.07 to 0.08 eV per atom and 147 volumes by 2.2% on average."}, "notes": ["A learned potential took the relaxation's first steps, and DFT finished it. No distortion of lower symmetry was looked for, except any that an order of spins or orbitals brings, so the crystal may be unstable against one.", "The values with spin–orbit coupling rest on a further run, with no atom moved and the spins started along c. All the others leave it out. With Pa to Cm we haven't tested the coupling's effect on the formation energy against measurement, and it can differ much between functionals and between programs.", "The hull is built from a list of measured and predicted phases of these elements, in the same method. Most of those were relaxed by a learned potential and then loosely by DFT, which in a few left the potential's cell as it was.", "In our tests the cohesive energies of Th to Cm missed by up to 1 eV per atom.", "The density takes Pu's mass number as 244.", "The states at the Fermi level are averaged over about 0.1 eV.", "A label such as Ca1 counts that element's sites, in the structure's order.", "Our list of phases has no other structure of this formula, so none was compared.", "A partly filled 5f shell has several states in r²SCAN, and a calculation can end in one that is up to 0.1 eV per atom above the lowest, with another gap and another ranking of the magnetic orders. In our tests, r²SCAN's volumes for metals with moments on plutonium ran from 6% too small to 10% too large.", "The moments on plutonium are the spins alone, without the orbital moment, which opposes the spin and is usually as large or larger. The real moments on plutonium, and their order, may be quite different, and in many such metals they vanish. With five 5f electrons plutonium's real moment is about 1 μB at most, and with six it is zero, so a larger spin here doesn't mean a larger real moment.", "Plutonium has no stable isotope, so this crystal is radioactive.", "r²SCAN+rVV10 can give a metal moments that are too large, or that the real one lacks, and can choose the wrong order."], "caution": "Some of these results are doubtful; see the notes after them.", "structure": {"cell": {"a": 4.173, "c": 29.654}, "sites": [["Ca", "4e", 0, 0, 0.2005], ["Ca", "4e", 0, 0, 0.3994], ["Pu", "2a", 0, 0, 0], ["Se", "2b", 0, 0, 0.5], ["Se", "4e", 0, 0, 0.101], ["Se", "4e", 0, 0, 0.3]], "relaxed_in": "r²SCAN+rVV10", "before_relaxation": {"source": "a calculated one from the Alexandria database", "space_group": "I4/mmm", "cell": {"a": 4.196, "c": 29.878}, "sites": [["Ca", "4e", 0, 0, 0.2002], ["Ca", "4e", 0, 0, 0.3995], ["Pu", "2a", 0, 0, 0], ["Se", "2b", 0, 0, 0.5], ["Se", "4e", 0, 0, 0.1003], ["Se", "4e", 0, 0, 0.3]]}}, "values": {"formation_energy_eV_per_atom": -2.234, "energy_above_hull_meV_per_atom": 18, "cohesive_energy_eV_per_atom": 4.84, "band_gap_eV": 0.0, "states_at_fermi_level_per_eV_per_atom": 0.16, "unenhanced_sommerfeld_coefficient_mJ_per_K2_per_mol_of_atoms": 0.38, "density_g_per_cm3": 5.14, "volume_Å3_per_atom": 25.82, "magnetic_order": "antiferromagnetic", "kind_of_order_is_decided_in_this_method": false, "net_moment_μB_per_formula_unit": 0.0, "formation_energy_with_spin_orbit_eV_per_atom": -2.209, "band_gap_with_spin_orbit_eV": 0.0, "states_at_fermi_level_with_spin_orbit_per_eV_per_atom": null, "dimensions_of_bonding": 3, "is_polar": false, "nearest_neighbours_Å": {"Ca–Se": 2.95, "Pu–Se": 2.95}, "neighbours": {"Ca1": "6 Se at 2.95 Å [CaSe₆ octahedron]", "Ca2": "6 Se (5 at 2.95 and 1 at 2.98 Å) [CaSe₆ octahedron]", "Pu": "6 Se (4 at 2.95 and 2 at 2.99 Å) [PuSe₆ octahedron]", "Se1": "4 Pu at 2.95 Å and 2 Ca at 2.98 Å", "Se2": "5 Ca at 2.95 Å and 1 Pu at 2.99 Å", "Se3": "6 Ca at 2.95 Å"}, "lowest_mixture_of_other_formulas": [{"formula": "CaSe", "space_group": "Fm-3m", "share_of_atoms": 0.8, "formation_energy_eV_per_atom": -2.337, "structure_is_from": "the Materials Project"}, {"formula": "PuSe", "space_group": "R-3m", "share_of_atoms": 0.2, "formation_energy_eV_per_atom": -1.914, "structure_is_from": "the Materials Project"}], "energy_above_that_mixture_meV_per_atom": 18}, "notes_on_the_results": {"notes": ["Through its 6 Se, Ca1 shares edges with 12 Ca, and corners with 5 Ca (Ca–Se–Ca 179 to 180°) and 1 Pu. Through its 6 Se, Ca2 shares edges with 8 Ca and 4 Pu, and corners with 6 Ca (Ca–Se–Ca 180°). Through its 6 Se, Pu shares edges with 8 Ca and 4 Pu, and corners with 2 Ca and 4 Pu (Pu–Se–Pu 180°).", "The formation energy is relative to fcc Ca, distorted δ-Pu (not its usual form, antiferromagnetic in r²SCAN+rVV10, unlike the real metal) and trigonal Se.", "The magnetic order is undecided, since the lowest states are too close to rank with confidence.", "It has no gap, as the valence and conduction bands overlap, by at least 0.32 eV. DFT can miss strong correlation in the 5f bands of plutonium, so the real states at the Fermi level may be quite different.", "With spin–orbit coupling it has no gap, as the valence and conduction bands overlap by at least 0.03 eV. Without it there is none, as they overlap by at least 0.32 eV. The two overlaps come from different k-points, so a change in them needn't all be the coupling's.", "No value is given for the states at the Fermi level with spin–orbit coupling, since the states vary too steeply with energy there for an average to describe them."]}, "run_times": {"relaxation_and_ground_state": ["The learned potential PET-OMat, first guess at the structure, which DFT may not use (10 atoms): 6 s on 4 vCPUs (AMD EPYC).", "r²SCAN+rVV10 single point, 2 runs (10 atoms, spin-polarised): 73 s (200 k-points, light settings) and 76 s (49 k-points) on 4 vCPUs (Intel Xeon).", "r²SCAN+rVV10 single point, 9 runs (spin-polarised): from 27 s (10 atoms, 392 k-points, light settings) to 9.6 min (40 atoms, 144 k-points, light settings) on 16 vCPUs (Intel Xeon), summing to 19 min.", "r²SCAN+rVV10 relaxation (10 atoms, 243 k-points, spin-polarised, 7 steps): 2.1 min on 16 vCPUs (Intel Xeon).", "r²SCAN+rVV10 single point with band energies, 3 runs (20 atoms, 200 k-points, spin-polarised): from 2.3 min (bands at 10 k-points) to 3.8 min (bands at 75 k-points) on 16 vCPUs (Intel Xeon), summing to 8.9 min.", "r²SCAN+rVV10 single point with density of states (20 atoms, 49 k-points, 392-point k-mesh for the density of states, spin-polarised): 1.8 min on 16 vCPUs (Intel Xeon).", "r²SCAN+rVV10+SOC single point with density of states (20 atoms, 49 k-points, 392-point k-mesh for the density of states): 12 min on 16 vCPUs (Intel Xeon).", "r²SCAN+rVV10+SOC single point with band energies (20 atoms, 49 k-points, bands at 12 k-points): 7.0 min on 16 vCPUs (Intel Xeon).", "Together these used 14 vCPU-hours."]}}